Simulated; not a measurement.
{"molecule": "OsO3", "what": "How osmium trioxide ionises, takes up an electron and breaks into ions, in the gas", "formula": "O3Os", "about": "Each species is calculated as one molecule in vacuum, in its lowest form found. Molecules are chosen to fill series, and some have never been made.", "series": ["The ions of MO3, in the gas", "The ions of OsOₙ, in the gas", "The ions of OsO3Fₙ, in the gas", "Ions by the loss of O from MO3, in the gas", "Ions by the loss of O from OsOₙ, in the gas", "Ions by the loss of O from OsO3Fₙ, in the gas"], "method": {"program": "PySCF 2.15.1, with density fitting. Our own code converges most of its orbitals, by direct minimisation, moves the atoms, and does some of its sums in a faster order.", "structures": "Relaxed in ωB97X-D3(BJ) and def2-TZVP (def2-SVP on C and H past 12 atoms), with core potentials beyond Kr, and with diffuse s and p functions for an anion. Differences of its forces gave the harmonic vibrations. Hirshfeld's charges and spins rest on spherical, spin-restricted Hartree–Fock atoms in their ground configurations, with fractional fillings.", "search": "A neutral's shapes, conformers and spins were searched with the learned potential OrbMol-v2, and then with DFT. Each ion was relaxed in its likely spins, first in def2-SVP, from the neutral's structure, from forms that the potential proposed and, with up to 8 atoms, from stretched and bent ones. It's the lowest form that any start reached, even if its bonds changed. Other isomers weren't searched for, and may lie lower.", "energies": "Differences of single points on those structures, with all electrons and scalar relativity (X2C), in x2c-TZVPPall with diffuse s, p and d functions (on H, x2c-TZVPall with a diffuse s). Each electronic state is the lowest found in ωB97X-D3(BJ), and the other methods start from it. Open shells are unrestricted, and so is a singlet where that was found to lower it. The main method is ωB97M-V, whose VV10 term is added after convergence, and B2GP-PLYP is a double hybrid. Each species has the spin that is lowest in ωB97M-V, unless all three other functionals put another lower. PBE0, and r²SCAN more so, tend to spread a hole or an extra electron too widely, which makes such ions too stable. An anion counts only if it holds its electron, in ωB97M-V and at its own structure, since the energy of one that doesn't depends on the basis.", "CCSD(T)": "On BHandHLYP's determinant of the same state, in x2c-QZVPPall with diffuse s to f functions (on H, x2c-TZVPPall with diffuse s and p). The empty orbitals are cut to the natural ones with fillings over about 10⁻⁴, and MP2 adds the rest. The valence is correlated, with the outer core of groups 1 to 12 and the filled d shell of groups 13 and 14. It isn't extrapolated to a complete basis.", "shared_terms": "Every method's value includes the same spin–orbit shift, from two-component X2C with Boettger's screening, in a split-valence basis, with 30% exact and 70% non-collinear Slater exchange, whose spin part is scaled where a transition metal's spin would otherwise change. In tests that scaling itself lowered a state by up to 0.14 eV (2% of an ionisation energy), and which states had it isn't recorded. The shift can also miss much of a degenerate level's lowering, which matters most in small radicals of heavy metals. Adiabatic values and thresholds are for 0 K, with the same unscaled zero-point energies. Vertical ones have none. An affinity is positive where the anion lies below the neutral.", "neutrals_whose_search_was_refined_in_PBE0-D3(BJ)_in_dft": ["OsO3", "OsO2"]}, "checks_against_measurements": ["On 24 measured vertical ionisation energies of transition metals' compounds (d⁰ and d¹⁰ halides and oxides, metallocenes and two carbonyls), ωB97M-V is off by a mean of 0.22 eV (2.3%), which passes the limit of 5% that was set beforehand, as do its trends. Its mean signed error is -0.7%, and its largest is 0.64 eV. Its differences between related molecules are 32% off, and 27 of the 30 that are clearly not zero have the right sign. The other methods' mean errors are PBE0-D3(BJ) 3.5% on 24, r²SCAN-D4 4.2% on 24, B2GP-PLYP-D3(BJ) 4.2% on 24, CCSD(T) 1.6% on 16.", "On 23 measured adiabatic ionisation energies of transition metals' compounds (small oxides, carbonyls, Cp compounds and three monofluorides), ωB97M-V is off by a mean of 0.22 eV (2.9%), which passes the limit of 5% that was set beforehand, as do its trends. It had no case like this one, so this counts as unchecked.", "On 36 measured adiabatic electron affinities of transition metals' compounds (mostly oxides and carbonyls, with only two halides), ωB97M-V is off by a mean of 0.20 eV (9.8%), which passes the limit of 12% that was set beforehand, as do its trends. It had no case like this one, so this counts as unchecked.", "On 14 measured vertical detachment energies (two thirds of them of metal halides' closed-shell anions), ωB97M-V is off by a mean of 0.13 eV (2.7%), but that is too few to judge. It gave no value for 1 more. Its mean signed error is -2.0%, and its largest is 0.22 eV. Its differences between related molecules are 17% off, and 5 of the 5 that are clearly not zero have the right sign. The other methods' mean errors are PBE0-D3(BJ) 11.1% on 14, r²SCAN-D4 15.0% on 14, B2GP-PLYP-D3(BJ) 5.4% on 14, CCSD(T) 1.2% on 14.", "On 16 measured thresholds of dissociative ionisation (of halomethanes, three hydrides and three carbonyls), ωB97M-V is off by a mean of 0.25 eV (2.1%), which passes the limit of 3% that was set beforehand, as do its trends. It had no case like this one, so this counts as unchecked.", "Vertical affinities and the other thresholds have no check of their own."], "check_of_the_search": "120 of these molecules, of up to 25 atoms, were drawn at random and calculated again from other starts, with twice the search. Of 63 main-group ones, 59 kept their ionisation energies and adiabatic affinity within 0.05 eV (about 0.5% of an ionisation energy), and in 1 a value changed by over 0.2 eV or only one search found the ion. Of 57 with a transition metal, 54 kept their ionisation energies and adiabatic affinity within 0.05 eV (about 0.5% of an ionisation energy), and in none a value changed by over 0.2 eV or only one search found the ion.", "check_in_a_second_code": "Psi4 1.11 repeated ωB97M-V's single points for 56 small molecules drawn at random, from its own first guess and with no search for the electronic state. Of 99 adiabatic ionisation energies and affinities, 88 agree within 0.02 eV (about 0.2% of an ionisation energy, or 1% of an affinity), and 9 differ by over 0.1 eV. In 8 of those Psi4's total energies are the higher, as they would be if it stopped in a higher state. The median difference is 0.3 meV. ", "doubts": ["Some of these results are doubtful; see the notes after them."], "ionisation": {"vertical_ionisation_energy": {"eV": {"ωB97M-V": 11.6, "PBE0-D3(BJ)": 11.43, "r²SCAN-D4": 11.23, "B2GP-PLYP-D3(BJ)": 11.42, "CCSD(T)": 11.32}, "agreement": "They agree on its sign, and span 0.37 eV (3% of ωB97M-V's).", "of_which_eV": {"spin–orbit": 0.06}}, "adiabatic_ionisation_energy": {"eV": {"ωB97M-V": 11.37, "PBE0-D3(BJ)": 11.13, "r²SCAN-D4": 10.89, "B2GP-PLYP-D3(BJ)": 11.38, "CCSD(T)": 11.12}, "agreement": "They agree on its sign, and span 0.49 eV (4% of ωB97M-V's).", "of_which_eV": {"zero-point": 0.01, "spin–orbit": 0.0}}, "the_ion's_relaxation_from_the_neutral's_structure_in_ωB97M-V_eV": -0.18, "the_orbital_that_is_emptied_in_ωB97M-V": {"percent_on": {"Os 5d": 60, "Os 6s": 25, "O 2p": 14}, "rms_radius_Å": 1.3, "without_that_electron_it_is_a": "doublet"}}, "attachment": {"vertical_electron_affinity": {"eV": {"ωB97M-V": 2.28, "PBE0-D3(BJ)": 2.23, "r²SCAN-D4": 2.04, "B2GP-PLYP-D3(BJ)": 1.77, "CCSD(T)": 1.92}, "agreement": "They agree on its sign, and span 0.51 eV (22% of ωB97M-V's).", "of_which_eV": {"spin–orbit": 0.1}}, "adiabatic_electron_affinity": {"eV": {"ωB97M-V": 2.51, "PBE0-D3(BJ)": 2.47, "r²SCAN-D4": 2.37, "B2GP-PLYP-D3(BJ)": 2.19, "CCSD(T)": 2.32}, "agreement": "They agree on its sign, and span 0.32 eV (13% of ωB97M-V's).", "of_which_eV": {"zero-point": 0.04, "spin–orbit": -0.02}}, "anion's_vertical_detachment_energy": {"eV": {"ωB97M-V": 2.89, "PBE0-D3(BJ)": 2.83, "r²SCAN-D4": 2.62, "B2GP-PLYP-D3(BJ)": 2.29, "CCSD(T)": 2.45}, "agreement": "They agree on its sign, and span 0.60 eV (21% of ωB97M-V's).", "of_which_eV": {"spin–orbit": -0.02}}, "the_ion's_relaxation_from_the_neutral's_structure_in_ωB97M-V_eV": -0.31, "the_extra_electron's_orbital_in_the_relaxed_anion_in_ωB97M-V": {"percent_on": {"Os 5d": 52, "O 2p": 47}, "rms_radius_Å": 1.4, "without_that_electron_it_is_a": "singlet"}}, "breaking": {"a_threshold_is": "The least energy that an electron has to bring, for two parts at rest in their lowest forms. An ion can appear later than that, since no barrier or rate of breaking is calculated, and attachment happens only at the molecule's resonances, which aren't calculated either. A negative threshold means that the step gives out energy. To break a bond into neutrals or an ion pair, an electron usually has to excite the molecule first, which can take several eV more than the energy given. Only the breaks that are listed were calculated, and another, such as one within a ligand or the loss of H2 or HX, may need less.", "breaks": [{"parts": [{"species": "OsO2", "name": "osmium dioxide", "spins": {"OsO2": "triplet", "OsO2⁺": "doublet", "OsO2⁻": "doublet"}, "in_ωB97M-V_eV": {"adiabatic ionisation energy": 9.99, "adiabatic electron affinity": 2.98}}, {"species": "O", "name": "oxygen atom", "spins": {"O": "triplet", "O⁺": "quartet", "O⁻": "doublet"}, "in_ωB97M-V_eV": {"adiabatic ionisation energy": 13.79, "adiabatic electron affinity": 1.47}}], "thresholds": [{"bond dissociation energy at 0 K": "OsO3 → OsO2 + O", "eV": {"ωB97M-V": 5.98, "PBE0-D3(BJ)": 6.0, "r²SCAN-D4": 6.38, "B2GP-PLYP-D3(BJ)": 6.4, "CCSD(T)": 6.21}, "agreement": "They agree on its sign, and span 0.42 eV (7% of ωB97M-V's).", "of_which_eV": {"zero-point": -0.1, "spin–orbit": -0.1}}, {"dissociative ionisation": "e⁻ + OsO3 → OsO2⁺ + O + 2 e⁻", "eV": {"ωB97M-V": 15.97, "PBE0-D3(BJ)": 15.96, "r²SCAN-D4": 16.23, "B2GP-PLYP-D3(BJ)": 16.17, "CCSD(T)": 16.06}, "agreement": "They agree on its sign, and span 0.27 eV (2% of ωB97M-V's).", "of_which_eV": {"zero-point": -0.1, "spin–orbit": -0.27}, "dissociation_energy_of_OsO3⁺_into_these_in_ωB97M-V_eV": 4.6}, {"dissociative ionisation": "e⁻ + OsO3 → OsO2 + O⁺ + 2 e⁻", "eV": {"ωB97M-V": 19.76, "PBE0-D3(BJ)": 19.83, "r²SCAN-D4": 20.07, "B2GP-PLYP-D3(BJ)": 20.05, "CCSD(T)": 19.71}, "agreement": "They agree on its sign, and span 0.36 eV (2% of ωB97M-V's).", "of_which_eV": {"zero-point": -0.1, "spin–orbit": -0.1}, "dissociation_energy_of_OsO3⁺_into_these_in_ωB97M-V_eV": 8.4}, {"dissociative attachment": "e⁻ + OsO3 → OsO2⁻ + O", "eV": {"ωB97M-V": 3.0, "PBE0-D3(BJ)": 3.21, "r²SCAN-D4": 3.7, "B2GP-PLYP-D3(BJ)": 3.58, "CCSD(T)": 3.3}, "agreement": "They agree on its sign, and span 0.70 eV (23% of ωB97M-V's).", "of_which_eV": {"zero-point": -0.12, "spin–orbit": -0.23}, "dissociation_energy_of_OsO3⁻_into_these_in_ωB97M-V_eV": 5.51}, {"dissociative attachment": "e⁻ + OsO3 → OsO2 + O⁻", "eV": {"ωB97M-V": 4.51, "PBE0-D3(BJ)": 4.64, "r²SCAN-D4": 4.89, "B2GP-PLYP-D3(BJ)": 5.02, "CCSD(T)": 4.81}, "agreement": "They agree on its sign, and span 0.51 eV (11% of ωB97M-V's).", "of_which_eV": {"zero-point": -0.1, "spin–orbit": -0.1}, "dissociation_energy_of_OsO3⁻_into_these_in_ωB97M-V_eV": 7.02}, {"ion pair": "e⁻ + OsO3 → OsO2⁺ + O⁻ + e⁻", "eV": {"ωB97M-V": 14.5, "PBE0-D3(BJ)": 14.59, "r²SCAN-D4": 14.74, "B2GP-PLYP-D3(BJ)": 14.8, "CCSD(T)": 14.67}, "agreement": "They agree on its sign, and span 0.30 eV (2% of ωB97M-V's).", "of_which_eV": {"zero-point": -0.1, "spin–orbit": -0.27}}]}], "notes": ["In ωB97M-V the lowest dissociative ionisation here is e⁻ + OsO3 → OsO2⁺ + O + 2 e⁻, at 15.97 eV. It's the lowest in the other methods too.", "In ωB97M-V the lowest dissociative attachment here is e⁻ + OsO3 → OsO2⁻ + O, at 3.00 eV. It's the lowest in the other methods too."]}, "structures": [{"species": "OsO3", "spin": "singlet", "in_ωB97X-D3(BJ)": {"parts": [{"part": "Os", "count": 1, "Hirshfeld_charge_e": 0.7}, {"part": "O", "count": 3, "distances_Å": {"Os–O": 1.68}, "Hirshfeld_charge_e": -0.23}], "angles_degrees": {"O–Os–O": [120]}, "zero_point_energy_eV": 0.248, "harmonic_wavenumbers_cm⁻¹": "163 321 322 1049 1049 1101", "atoms_Å": "Os 0.000 0.000 0.000; O 0.381 -1.633 0.095; O -1.526 0.478 -0.514; O 1.146 1.155 0.418"}}, {"species": "OsO3⁺", "spin": "doublet", "⟨S²⟩_in_ωB97M-V": 0.76, "starts_relaxed": {"by the learned potential": 18, "by DFT": 7}, "in_ωB97X-D3(BJ)": {"parts": [{"part": "Os", "count": 1, "Hirshfeld_charge_e": 1.19, "Hirshfeld_spin": 0.73}, {"part": "O", "count": 3, "distances_Å": {"Os–O": 1.662}, "Hirshfeld_charge_e": -0.06, "Hirshfeld_spin": 0.09}], "angles_degrees": {"O–Os–O": [114]}, "zero_point_energy_eV": 0.259, "harmonic_wavenumbers_cm⁻¹": "233 341 344 1067 1068 1119", "atoms_Å": "Os 0.000 0.000 0.000; O 0.501 -1.524 -0.432; O -1.392 0.489 -0.764; O 1.212 1.137 -0.021"}}, {"species": "OsO3⁻", "spin": "doublet", "⟨S²⟩_in_ωB97M-V": 0.76, "spins_relaxed": ["doublet", "quartet"], "starts_relaxed": {"by the learned potential": 22, "by DFT": 8}, "in_ωB97X-D3(BJ)": {"parts": [{"part": "Os", "count": 1, "Hirshfeld_charge_e": 0.29, "Hirshfeld_spin": 0.55}, {"part": "O", "count": 2, "distances_Å": {"Os–O": 1.714}, "Hirshfeld_charge_e": -0.42, "Hirshfeld_spin": 0.05}, {"part": "O", "count": 1, "distances_Å": {"Os–O": 1.754}, "Hirshfeld_charge_e": -0.45, "Hirshfeld_spin": 0.36}], "angles_degrees": {"O–Os–O": [115, 130]}, "zero_point_energy_eV": 0.213, "harmonic_wavenumbers_cm⁻¹": "143 199 299 866 907 1017", "atoms_Å": "Os 0.000 0.000 0.000; O 0.560 -1.615 0.116; O -1.533 0.609 -0.464; O 1.184 1.222 0.423"}}], "notes_on_the_results": {"doubts": ["ωB97M-V is 0.44 eV from CCSD(T) for the anion's vertical detachment energy (and over 0.35 eV for the vertical electron affinity), so the main value is unsure.", "CCSD(T) is unsure, since its triples move it by 0.67 eV for e⁻ + OsO3 → OsO2 + O⁺ + 2 e⁻ (and over 0.6 eV for 2 more thresholds).", "In the reference determinant of B2GP-PLYP-D3(BJ), OsO3⁺ is a mixture of spins (⟨S²⟩ is 0.93, against 0.75 for a pure doublet), which makes B2GP-PLYP-D3(BJ) less sure.", "In ωB97M-V, OsO2⁺ is a mixture of spins (⟨S²⟩ is 0.90, against 0.75 for a pure doublet), and no energy is corrected for that."]}, "run_times": ["ωB97X-D3(BJ) relaxations of a neutral species, with its vibrations, and its single points in four functionals and with spin–orbit coupling, and its ions at that structure, its Hartree–Fock orbitals and its dipole in small fields, in PySCF, 3 runs (1 to 4 atoms): 36 to 541 s each on 4 vCPUs (AMD EPYC).", "CCSD(T) in a quadruple-zeta basis, in PySCF, 6 runs (4 atoms): 77 to 463 s each on 16 vCPUs (AMD EPYC, Intel Xeon).", "search over the ions' shapes, conformers and spins, with the learned potential OrbMol-v2, 2 runs (3 to 4 atoms): 15 to 16 s each on 4 vCPUs (AMD EPYC).", "ωB97X-D3(BJ) relaxations of a cation, with its vibrations, and its single points in four functionals and with spin–orbit coupling, in PySCF, 3 runs (1 to 4 atoms): 7 to 607 s each on 4 vCPUs (AMD EPYC, Intel Xeon).", "ωB97X-D3(BJ) relaxations of an anion, with its vibrations, and its single points in four functionals and with spin–orbit coupling, in PySCF, 3 runs (1 to 4 atoms): 10 to 597 s each on 4 vCPUs (AMD EPYC).", "CCSD(T) in a quadruple-zeta basis, in PySCF, 6 runs (3 atoms): 134 to 396 s each on 8 vCPUs (AMD EPYC).", "CCSD(T) in a quadruple-zeta basis, in PySCF, 3 runs (1 atoms): 5 to 10 s each on 4 vCPUs (AMD EPYC)."]}